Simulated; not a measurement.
{"formula": "Mg6GeO8", "space_group": "Fm-3m", "property": "refractive index and optical absorption", "method": {"name": "r²SCAN by independent particles, moved to HSE06's gap, without excitons, local fields, phonons or spin–orbit coupling", "program": "dft", "known_error": "In our tests on 54 crystals with direct gaps over 1.2 eV, it missed the refractive index measured below the gap by 3% on average, while Abbe numbers were about a quarter too high, and absorption near the edge was often only half the measured."}, "notes": ["The onsets share the error of HSE06's gap. In our tests on 19 crystals other than halides to which it gave over 6 eV, HSE06 missed the measured gap, mostly an edge of absorption, by 0.65 eV on average, and was usually too narrow.", "The remaining notes are on the crystal's structure and ground state.", "The gap in r²SCAN is typically 20 to 30% too narrow, by our tests."], "structure": {"cell": {"a": 8.387}, "sites": [["Mg", "24d", 0, 0.25, 0.25], ["Ge", "4a", 0, 0, 0], ["O", "8c", 0.25, 0.25, 0.25], ["O", "24e", 0.2274, 0, 0]], "relaxed_in": "r²SCAN", "starting_structure": "a calculated one from the Alexandria database"}, "values": {"refractive_index_at_long_wavelengths": 1.7, "electronic_permittivity": 2.88, "refractive_index_at_589_nm": 1.71, "abbe_number": 65, "onset_of_direct_absorption_at_1_per_μm_eV": 6.19, "onset_above_band_gap_eV": 0.01, "onset_of_direct_absorption_at_10_per_μm_eV": 6.78, "direct_absorption_at_589_nm_per_μm": 0, "efficiency_of_an_ideal_solar_cell_0.5_μm_thick_by_direct_absorption_percent": 0.0}, "ground_state": {"method": "r²SCAN", "program": "dft", "energy_above_hull_meV_per_atom": 11, "magnetic_order": "none"}, "notes_on_the_results": {"notes": ["Every transition is moved up by 1.03 eV, which makes the least direct gap 6.18 eV, as in HSE06. That is also its band gap.", "The transition across r²SCAN's least direct gap, at Γ, is allowed: its Kane energy 2|p|²/m is 9.3 eV, as a mean over polarisations. That is summed over the 3 transitions within about 0.03 eV of the lowest.", "Up to 13 eV, the mean ε₂, smoothed, has peaks of 1.2 at 8.5 eV and 3.7 at 11.0 eV."]}, "run_times": {"this_property": ["HSE06 single point with band energies (15 atoms, 4×4×4 k-mesh, bands at 1 k-point): 16 s on 16 vCPUs (AMD EPYC).", "r²SCAN single point with independent-particle optics, 2 runs (15 atoms, 5×5×5 k-mesh): 5 s (1 k-point for the optics, 25 empty bands) and 39 s (37 empty bands) on 4 vCPUs (AMD EPYC).", "Together these used 7.2 vCPU-minutes."]}}